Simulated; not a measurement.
{"formula": "As2Se3", "space_group": "R-3m", "property": "Bader charges", "method": {"name": "r²SCAN+rVV10, with Bader's analysis of the density", "program": "our DFT code", "known_error": "In our tests on over 100 crystals, our DFT code's and VASP's mean charges of an element differed by 0.01 e in the median, and by about 0.3 e at most, in perchlorates, where our DFT code's match a calculation with all the electrons."}, "notes": ["Sites are numbered by element in the order of the structure's list, and are given only where an element's atoms differ by 0.05 e or more.", "A Bader charge is not an oxidation state: in a salt it's usually smaller, and in an alloy it also counts how the atoms share the space.", "Our own script averages the atoms' charges, and gives any maximum of the density on a bond between two like atoms of a non-metal or metalloid to those atoms."], "caution": "The crystal's structure or ground state is in some doubt; see the notes after the results.", "values": {"mean_charges_e": {"As": 0.61, "Se": -0.41}, "charges_of_unlike_sites_e": {"Se1": -0.51, "Se2": -0.36}, "mean_basin_volumes_Å3": {"As": 17.4, "Se": 26.9}}, "structure": {"cell": {"a": 3.772, "c": 28.113}, "sites": [["As", "6c", 0, 0, 0.3956], ["Se", "3a", 0, 0, 0], ["Se", "6c", 0, 0, 0.2193]], "relaxed_in": "r²SCAN+rVV10", "starting_structure": "a calculated one from the Open Quantum Materials Database"}, "ground_state": {"method": "r²SCAN+rVV10", "program": "our DFT code", "energy_above_hull_meV_per_atom": 36, "magnetic_order": "none"}, "notes_on_the_results": {"notes": ["The remaining notes are on the crystal's structure and ground state.", "The crystal lies 36 meV per atom above another structure of this formula, a measured one (COD 9011471) in space group P2_1/c.", "At its size, the gap in r²SCAN+rVV10 is typically 20 to 40% too narrow, by our tests, and can be under half the real one."]}, "run_times": {"this_property": ["Our DFT code, r²SCAN+rVV10 single point with Bader charges (5 atoms, 432 k-points): 9 s on 4 vCPUs (AMD EPYC)."]}}